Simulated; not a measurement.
{"formula": "C14H18N4O12Zn", "space_group": "P-1", "property": "relaxed structure and formation energy", "method": {"name": "r²SCAN+rVV10", "program": "dft", "known_error": "On molecular and organic crystals with hydrogen in our tests, none with a Hubbard U, it put 14 formation energies 0.1 eV per atom below their measured enthalpies, and made volumes 5% too small, on average. Its competing phases and elements may have used any of our builds. Put on one zero, their energies agreed within 0.13 meV per atom in nine of ten, but about one magnetic run in fifty ended in another state."}, "notes": ["The hull is built from a list of measured and predicted phases of these elements, in the same method. Most of those were relaxed by a learned potential and then loosely by DFT, which in a few left the potential's cell as it was.", "The formation energy leaves out zero-point energy, which matters with so much hydrogen.", "The cohesive energy is relative to free atoms, and not to free molecules.", "An organic compound can lie far above the hull and still keep, since its bonds change only over high barriers.", "The groups are judged by their atoms' distances, and leave out bonds to metals.", "A label such as N1 counts that element's sites, in the structure's order.", "The formation energy is relative to N₂ molecules, H₂ molecules, hcp Zn, graphite and O₂ molecules.", "Our list of phases has no other structure of this formula, so none was compared.", "In a crystal of molecules, the gap in r²SCAN+rVV10 was typically 35 to 45% narrower than by G₀W₀ in our tests."], "values": {"formation_energy_eV_per_atom": -0.563, "energy_above_hull_meV_per_atom": 227, "cohesive_energy_eV_per_atom": 4.75, "band_gap_eV": 2.48, "gap_is_direct": false, "least_direct_gap_eV": 2.59, "density_g_per_cm3": 1.9, "volume_Å3_per_atom": 8.93, "magnetic_order": "none", "covalent_groups_of_non_metals_per_formula_unit": {"C7H5N2O4": 2, "H2O": 4}, "dimensions_of_bonding": 0, "is_polar": false, "nearest_neighbours_Å": {"H–O": 0.97, "H–C": 1.08, "C–O": 1.22, "N–N": 1.32, "N–C": 1.33, "N–Zn": 2.08}, "neighbours": {"N1": "1 N at 1.32 Å, 1 C at 1.33 Å (N–N–C 122°) and 1 Zn at 2.08 Å", "N2": "1 N at 1.32 Å and 1 C at 1.33 Å (N–N–C 118°)", "H1, H3, H5, H6 and H7": "1 C at 1.08 to 1.09 Å", "H2, H8 and H9": "1 O at 0.97 to 0.98 Å, facing 1 O at 1.75 to 1.89 Å (O–H···O 159 to 171°)", "H4": "1 O at 0.99 Å, facing 1 O at 1.66 Å (O–H···O 180°)", "Zn": "2 N at 2.08 Å and 4 O (2 at 2.09 and 2 at 2.16 Å) [ZnN₂O₄ octahedron, angles 80 to 100°]", "C1 and C2": "1 H at 1.08 Å and 2 C at 1.38 to 1.40 Å (C–C–C 117°)", "C3 and C4": "1 N at 1.33 Å and 2 C at 1.39 to 1.52 Å", "C5": "3 H at 1.09 Å and 1 O at 1.45 Å", "C6 and C7": "2 O at 1.22 to 1.32 Å (126 to 127° apart) and 1 C at 1.50 to 1.52 Å", "O1": "2 H at 0.98 and 0.99 Å (102° apart) and 1 Zn at 2.16 Å", "O2": "2 H at 0.97 and 0.98 Å (106° apart)", "O3": "1 C at 1.27 Å and 1 Zn at 2.09 Å (C–O–Zn 115°)", "O4 and O5": "1 C at 1.22 to 1.24 Å", "O6": "2 C at 1.32 and 1.45 Å (118° apart)"}, "lowest_mixture_of_other_formulas": [{"formula": "(NH4)4(CO3)(HCO3)2·H2O", "space_group": "Fmm2", "share_of_atoms": 0.378, "formation_energy_eV_per_atom": -0.915, "structure_is_from": "the Materials Project"}, {"formula": "NH4HCO3", "space_group": "Pccn", "share_of_atoms": 0.204, "formation_energy_eV_per_atom": -0.965, "structure_is_from": "the Materials Project"}, {"formula": "C", "share_of_atoms": 0.204}, {"formula": "NH4CH2O2N", "space_group": "Ibam", "share_of_atoms": 0.112, "formation_energy_eV_per_atom": -0.731, "structure_is_from": "the Materials Project"}, {"formula": "ZnCO3", "space_group": "R-3c", "share_of_atoms": 0.102, "formation_energy_eV_per_atom": -1.623, "structure_is_from": "the Materials Project"}], "energy_above_that_mixture_meV_per_atom": 227}, "structure": {"cell": {"a": 6.371, "b": 8.168, "c": 9.183, "alpha": 102.51, "beta": 107.51, "gamma": 95.91}, "sites": [["N", "2i", 0.06, 0.2591, 0.1124], ["N", "2i", 0.2565, 0.3486, 0.2059], ["H", "2i", 0.1031, 0.7305, 0.2977], ["H", "2i", 0.1421, 0.9556, 0.7564], ["H", "2i", 0.144, 0.1859, 0.4955], ["H", "2i", 0.2473, 0.139, 0.8567], ["H", "2i", 0.272, 0.4489, 0.8818], ["H", "2i", 0.2739, 0.0061, 0.5309], ["H", "2i", 0.2873, 0.089, 0.3686], ["H", "2i", 0.3341, 0.6996, 0.6714], ["H", "2i", 0.4529, 0.8841, 0.7686], ["Zn", "1a", 0, 0, 0], ["C", "2i", 0.0849, 0.5958, 0.2439], ["C", "2i", 0.1195, 0.5009, 0.8536], ["C", "2i", 0.1238, 0.6716, 0.92], ["C", "2i", 0.2699, 0.514, 0.2682], ["C", "2i", 0.2824, 0.1204, 0.4887], ["C", "2i", 0.3352, 0.7901, 0.0352], ["C", "2i", 0.4982, 0.3941, 0.6323], ["O", "2i", 0.1015, 0.0588, 0.8105], ["O", "2i", 0.3097, 0.8167, 0.6959], ["O", "2i", 0.3165, 0.9416, 0.0918], ["O", "2i", 0.3386, 0.4652, 0.5977], ["O", "2i", 0.492, 0.2724, 0.9339], ["O", "2i", 0.4929, 0.2285, 0.5896]], "relaxed_in": "r²SCAN+rVV10", "before_relaxation": {"source": "a measured one from the Crystallography Open Database", "space_group": "P-1", "cell": {"a": 6.368, "b": 8.318, "c": 9.772, "alpha": 102.99, "beta": 108.9, "gamma": 94.97}, "sites": [["N", "2i", 0.0618, 0.2581, 0.1098], ["N", "2i", 0.2597, 0.3468, 0.2043], ["H", "2i", 0.0952, 0.7008, 0.2809], ["H", "2i", 0.118, 0.965, 0.762], ["H", "2i", 0.1646, 0.2034, 0.4911], ["H", "2i", 0.226, 0.121, 0.861], ["H", "2i", 0.2511, 0.4607, 0.8832], ["H", "2i", 0.2541, 0.0454, 0.5346], ["H", "2i", 0.2854, 0.0959, 0.3964], ["H", "2i", 0.293, 0.735, 0.67], ["H", "2i", 0.446, 0.878, 0.762], ["Zn", "1a", 0, 0, 0], ["C", "2i", 0.0828, 0.5876, 0.2358], ["C", "2i", 0.1202, 0.5068, 0.8609], ["C", "2i", 0.1217, 0.6734, 0.9238], ["C", "2i", 0.2692, 0.5079, 0.2639], ["C", "2i", 0.2822, 0.1377, 0.4954], ["C", "2i", 0.3332, 0.79, 0.0378], ["C", "2i", 0.4989, 0.4019, 0.6351], ["O", "2i", 0.0987, 0.0583, 0.8225], ["O", "2i", 0.3035, 0.8245, 0.6965], ["O", "2i", 0.3125, 0.9376, 0.0894], ["O", "2i", 0.3401, 0.47, 0.6007], ["O", "2i", 0.4945, 0.2709, 0.929], ["O", "2i", 0.4965, 0.2408, 0.5921]]}}, "measured": ["The calculation began from the structure of COD 2222098 (Starosta and Leciejewicz, Acta Crystallographica E, 2009, doi:10.1107/S1600536809017115)."], "notes_on_the_results": {"notes": ["DFT reaches this structure both by itself and after a learned potential has taken the relaxation's first steps. No distortion of lower symmetry was looked for, except any that an order of spins or orbitals brings, so the crystal may be unstable against one.", "Its volume ends 7% smaller and its cell's c ends 6% shorter than in the measured structure from which it began. The calculation leaves out thermal and zero-point expansion.", "The strongest bonds, judged by their lengths, form separate ZnC₁₄O₁₀N₄H₁₄ and H₂O groups, and the shortest contact between those is H–O at 1.66 Å. That joins two of one kind of part, and not parts of different kinds. Between atoms other than H it is O–O at 2.66 Å.", "No moments survive from a start with parallel spins.", "The band gap is indirect, from the zone-boundary point k = (0, 0, 0.5) to the zone-boundary point k = (0.5, 0, −0.5). The least direct gap lies at a point near k = (0.29, 0.2, −0.32). Here k is in the reciprocal axes of the conventional cell."]}, "run_times": {"relaxation_and_ground_state": ["The learned potential PET-MAD, first guess at the structure, which DFT may not use (49 atoms): 19 s on 4 vCPUs (Intel Xeon).", "r²SCAN+rVV10 single point, 2 runs (49 atoms, 24 k-points, spin-polarised): 11 to 13 s each on 16 vCPUs (AMD EPYC).", "r²SCAN+rVV10 relaxation, 5 runs (49 atoms): from 10 s (18 k-points, 2 steps) to 30 s (24 k-points, 14 steps) on 16 vCPUs (AMD EPYC), summing to 1.8 min.", "r²SCAN+rVV10 single point with band energies, 3 runs (49 atoms, 36 k-points): from 11 s (bands at 15 k-points) to 35 s (bands at 117 k-points) on 16 vCPUs (AMD EPYC), summing to 59 s.", "Together these used 52 vCPU-minutes."]}}